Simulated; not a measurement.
{"formula": "Ba4PdIn3", "space_group": "Pmm2", "property": "magnetic moments under pressure", "method": {"name": "r²SCAN, from cells of slightly less and more volume with the shape and atoms relaxed, at 0 K", "program": "dft", "known_error": "In our tests of r²SCAN on three strongly magnetic metals, the net moment's fall with pressure was within 12% of the measured one in two of them, but three times too small in YFe₂, and in 29 crystals whose d ln m/d ln V was 1 or more, another meta-GGA found no magnetic order in half, and typically differed by a factor of two in the rest."}, "caution": "Some of these results are doubtful; see the notes after them.", "values": {"log_moment_slope_with_log_volume": null, "hydrostatic_bulk_modulus_GPa": 23.7}, "structure": {"cell": {"a": 5.182, "b": 4.874, "c": 12.389}, "sites": [["Ba", "1a", 0, 0, 0], ["Ba", "1b", 0, 0.5, 0.3007], ["Ba", "1c", 0.5, 0, 0.5283], ["Ba", "1d", 0.5, 0.5, 0.7991], ["Pd", "1a", 0, 0, 0.7135], ["In", "1b", 0, 0.5, 0.6098], ["In", "1c", 0.5, 0, 0.2209], ["In", "1d", 0.5, 0.5, 0.0884]], "relaxed_in": "r²SCAN", "starting_structure": "a calculated one from the Alexandria database"}, "ground_state": {"method": "r²SCAN", "program": "dft", "energy_above_hull_meV_per_atom": 50, "magnetic_order": "ferromagnetic", "kind_of_order_is_decided_in_this_method": false}, "notes_on_the_results": {"notes": ["With 2% less and more volume (steps of 0.02 in ln V), and the shape and atoms relaxed, in the same magnetic order, the pressure changes by +0.50 and −0.45 GPa, which is a bulk modulus of 23.7 GPa. Each 1% of volume changes a by 0.31%, b by 0.26% and c by 0.43%.", "The integral of the spin density's size, which is 0.13 μB per atom, changes by −2.35% when squeezed and by +1.18% when stretched. Those make no single slope, as where the spin state changes. The squeezed side alone gives a d ln m/d ln V of 1.17 and the stretched side 0.59, and neither counts as a result.", "Its elastic constants didn't settle whether the structure is mechanically stable, and these results are for it with its symmetry kept.", "The remaining notes are on the crystal's structure and ground state.", "The magnetic order is undecided, since no order with opposed spins was tried. DFT often gives a metal weak moments that the real one lacks, so this one's may not be real."]}, "run_times": {"this_property": ["r²SCAN relaxation in a fixed cell, 8 runs (8 atoms, 288 k-points, spin-polarised): from 94 s (3 steps) to 2.7 min (4 steps) on 16 vCPUs (AMD EPYC), summing to 15 min."]}}